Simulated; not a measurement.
{"formula": "Zn2(TeO3)Br2", "space_group": "Pccn", "property": "barrier to an ion's migration", "of": {"ion": "Zn", "charge": 2, "mechanism": "interstitial", "path": "the easiest that leads in all three directions"}, "method": {"name": "r²SCAN+rVV10 in a supercell, on paths from nudged elastic bands in the learned potential PET-OMat", "program": "The DFT code, with UPET 0.3.1 and ASE 3.30 for the paths", "known_error": "For insulators' own interstitials we have compared only four barriers with measurements, and plain r²SCAN was 0.2 to 0.4 eV too low for F in three fluorites, and 0.06 for Ag in AgBr."}, "notes": ["The barrier is the least energy, above the lowest form of one isolated interstitial, at which the hops that were found join into one network in three directions. The energy to make the interstitial, its binding to other defects, and zero-point motion are left out.", "The potential's own figures, the hops' lengths and the size corrections come from structures that the learned potential PET-OMat relaxed and DFT didn't. The potential was trained on PBE, and has no notion of charge.", "Each energy has its own size correction, for the strain between the defect and its periodic copies, which the potential finds in a cell of 256 atoms.", "Within one search, any second potential only recalculates the energies, with no atom moved, and its figures aren't given here.", "An element's sites are numbered in the order in which the structure lists them.", "The search follows a limited number of forms and hops, and can miss a lower path.", "Fixed settings of the search for hops, unless a run says otherwise: BFGS relaxes the defect's forms to 0.015 eV/Å or for 150 steps, whichever comes first. Each hop is first relaxed halfway along, in up to 5 of the roomiest ways past the atoms in between. Only hops that may bear on a barrier, and a few more, get a band, by one of those ways. Another way gets one only if its middle lies below that band's top, so a lower way can be missed. A band starts with 5 to 9 images between its ends, and has springs of 1 eV/Å² and the improved tangent. FIRE moves it to 0.3 eV/Å or for 25 steps, and then, with its top image climbing and looser limits for the others, to 0.04 eV/Å or for 80 steps. A band that passes a resting place is split there. A top image that hasn't settled is then moved on its own, by BFGS. A hop is given up if its ends relax to other places, if over 0.12 eV/Å is left on its top image, or if an atom jumps over 2.2 Å between images. In a larger cell BFGS relaxes each form and saddle to 0.01 eV/Å or for 110 steps, with a saddle kept from moving along its unstable mode, or along its band if none is found. It counts as lost there if its fastest atom's distance to one of its 4 nearest neighbours changes by over 0.3 Å. Any band still running 120 minutes into the search is stopped, and so is any relaxation at 180 minutes.", "Fixed settings of the denser bands in PET-OMat: up to 12 hops that still have no saddle, and may decide the easiest path or the barrier that was asked for, get such bands from two starts, and keep the lower. Those have 7 to 35 images between their ends, whatever number the run has set, and springs of 5 eV/Å². FIRE moves them whole for up to 250 steps, and only then do their top images climb, by BFGS. They are given up 220 minutes into the search, and in this potential the search's other two limits on time are 180 minutes longer than usual.", "Fixed settings of DFT's correction of a hop: it takes up to 10 quasi-Newton steps, which start from the potential's force constants and move no atom over 0.2 Å. They end once the next is predicted to change the energy by under 0.02 eV, or 0.06 after the last that is allowed, and that change is added. A saddle whose first forces reach 0.15 eV/Å (rms) is also tested by a step off it, if any step is left.", "The values leave out spin–orbit coupling.", "The remaining notes are on the crystal's structure and ground state.", "The gap in r²SCAN+rVV10 is typically 20 to 30% too narrow, by our tests.", "With spin–orbit coupling a gap in r²SCAN+rVV10 is usually too narrow, so it needn't be nearer the real one than the gap without."], "caution": "Some of these results are doubtful; see the notes after them.", "structure": {"cell": {"a": 10.487, "b": 15.97, "c": 7.647}, "sites": [["Zn", "8e", 0.0089, 0.1078, 0.1591], ["Zn", "8e", 0.2361, 0.0237, 0.3998], ["Te", "8e", 0.0286, 0.0945, 0.7104], ["Br", "8e", 0.0877, 0.2122, 0.3471], ["Br", "8e", 0.2078, 0.6287, 0.4423], ["O", "8e", 0.0575, 0.0108, 0.3065], ["O", "8e", 0.0893, 0.0778, 0.94], ["O", "8e", 0.1895, 0.0535, 0.6447]], "relaxed_in": "r²SCAN+rVV10", "starting_structure": "a measured one from the Crystallography Open Database"}, "values": {"barrier_in_all_three_directions_eV": 0.83, "hops_calculated_in_DFT": [{"between": "form B and form D", "length_Å": 2.12, "saddle_above_the_lowest_form_eV": 0.65}, {"between": "form B and form C", "atoms_move_in_step": false, "atoms_move_by_Å": [3.14, 1.98], "saddle_above_the_lowest_form_eV": 0.66}, {"between": "form B and form D", "length_Å": 2.63, "saddle_above_the_lowest_form_eV": 0.73}, {"between": "form C and form G", "length_Å": 1.44, "saddle_above_the_lowest_form_eV": 0.81}, {"between": "form E and form G", "atoms_move_in_step": false, "atoms_move_by_Å": [1.43, 1.42, 0.94, 0.89], "saddle_above_the_lowest_form_eV": 0.83}], "energy_above_the_lowest_form_eV": {"form A": 0.0, "form G": 0.72}, "neighbours_of_the_ion_that_moves_farthest": {"at_the_limiting_saddle": "2 O at 1.86 to 2.15 Å and 2 Br at 2.30 to 2.57 Å", "nearest_other_atom_there": "Zn at 2.91 Å", "nearest_O_there_had_they_not_moved": "1.72 to 2.39 Å", "nearest_O_when_it_is_on_its_lattice_site": "2 at 1.94 to 1.98 Å"}, "size_correction_in_the_barrier_eV": -0.03, "by_the_learned_potential_alone": {"barrier_in_all_three_directions_eV": 0.75, "energies_along_the_limiting_hop_without_size_correction_eV": [0.51, 0.63, 0.78, 0.76, 0.7, 0.65, 0.62], "limiting_hop_bows_by_Å": 0.1}}, "ground_state": {"method": "r²SCAN+rVV10", "program": "dft", "energy_above_hull_meV_per_atom": 0, "magnetic_order": "none"}, "notes_on_the_results": {"notes": ["The supercell has 128 atoms and repeats every 13.0 Å, with the crystal's lattice held. The interstitial is made by adding Zn²⁺, against a uniform background charge, so no polaron goes with it. PET-MAD was tried first, but didn't reach the saddle of a hop that might decide the barrier.", "As the potential relaxes it, without DFT, the interstitial can rest in several forms. Form A is at (0.25, 0.21, 0.07), with 1 O at 2.05 Å and 4 Br at 2.55 to 2.71 Å. Form B, which is 0.33 eV higher, is at (0.22, 0.76, 0.12), with 4 Br at 2.44 to 2.52 Å. Form C, which is 0.46 eV higher, is a pair of Zn atoms 3.48 Å apart, in place of one on a site of Zn1. Form D, which is 0.45 eV higher, is at (0.63, 0.24, 0.06), with 4 Br at 2.41 to 2.50 Å, 1 Te at 3.36 Å and 1 Zn at 3.06 Å. Form E, which is 0.45 eV higher, is spread out, with 3 Zn atoms off their sites in place of 2, whose sites span 3.83 Å. Form G, which is 0.63 eV higher, is a pair of Zn atoms 3.10 Å apart, in place of one on a site of Zn1. Form F is 0.58 eV higher, H is 0.62 eV higher, I is 0.60 eV higher and J is 0.81 eV higher.", "The path also needs 3 other kinds of hop, with lower saddles, which this calculation left to the potential.", "On the potential's interstitial and saddle, r²SCAN+rVV10 found forces of 0.09 eV/Å (rms). Relaxing them in r²SCAN+rVV10 moved atoms by up to 0.16 Å. That took 1 step for the interstitial and 1 step for the saddle.", "Of 78 candidate hops, the potential has a finished band for 40. The search dropped 17 of the 78 beforehand, for lying over about 5 eV halfway or for sliding to another resting place. With no correction for the cell's size, it has the limiting hop's top at 0.78 eV. The lowest hops that this calculation left to the potential are one from form A to form A, of 1.32 Å along b, with its top at 0.25 eV; one from form B to form B, of 0.84 Å in the ab plane, at 0.39 eV; one from form A to form C, in which 2 atoms move together, by 1.59 and 1.14 Å, at 0.46 eV. Those with no finished band include one from form I to form J, in which 2 atoms move, by 1.72 and 1.06 Å, whose roughly relaxed middle lies at 0.09 eV (though its saddle is probably over 0.80).", "The easiest path, which crosses the crystal along ⟨110⟩, or along a like direction in a separate row, takes 0.72 eV without a size correction, by a calculation that rests partly on structures which only the potential PET-MAD relaxed.", "The remaining notes are on the crystal's structure and ground state.", "The ground state's band edges weren't searched for again with spin–orbit coupling, so its gap with that may be too wide."]}, "run_times": {"this_property": ["The learned potential PET-MAD, relaxations and nudged elastic bands for an interstitial's hops, then single points of the smaller cell in PET-OMat (129 atoms, at least 51 paths, minima and saddles relaxed again with 257 atoms): 4.3 h on 16 vCPUs (Intel Xeon).", "The learned potential PET-OMat, relaxations and nudged elastic bands for an interstitial's hops, then single points of the smaller cell in PET-MAD (129 atoms, at least 40 paths, minima and saddles relaxed again with 257 atoms): 3.0 h on 16 vCPUs (Intel Xeon).", "The learned potential PET-OMat, finite-difference Hessian to precondition DFT's steps, 7 runs (129 atoms): 2.4 to 2.5 min each on 4 vCPUs (AMD EPYC), summing to 17 min.", "r²SCAN+rVV10 single point, 14 runs (129 atoms, 1 k-point, charged cell): 24 to 66 s each on 16 vCPUs (Intel Xeon), summing to 7.8 min.", "Together these used 120 vCPU-hours."]}}